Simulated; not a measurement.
{"formula": "CsKSnS3", "space_group": "C2/m", "property": "Bader charges", "method": {"name": "r²SCAN+rVV10, with Bader's analysis of the density", "program": "our DFT code", "known_error": "In our tests on over 100 crystals, our DFT code's and VASP's mean charges of an element differed by 0.01 e in the median, and by about 0.3 e at most, in perchlorates, where our DFT code's match a calculation with all the electrons."}, "notes": ["Sites are numbered by element in the order of the structure's list, and are given only where an element's atoms differ by 0.05 e or more.", "A Bader charge is not an oxidation state: in a salt it's usually smaller, and in an alloy it also counts how the atoms share the space.", "Our own script averages the atoms' charges, and gives any maximum of the density on a bond between two like atoms of a non-metal or metalloid to those atoms.", "The values leave out spin–orbit coupling.", "The remaining notes are on the crystal's structure and ground state.", "The gap in r²SCAN+rVV10 is typically 20 to 30% too narrow, by our tests."], "values": {"mean_charges_e": {"Cs": 0.82, "K": 0.84, "Sn": 1.55, "S": -1.07}, "charges_of_unlike_sites_e": {"S1": -1.02, "S2": -1.09, "S3": -1.1}, "mean_basin_volumes_Å3": {"Cs": 39.1, "K": 22.5, "Sn": 18.7, "S": 38.0}}, "structure": {"cell": {"a": 13.974, "b": 7.023, "c": 10.032, "beta": 127.78}, "sites": [["Cs", "4i", 0.1901, 0, 0.819], ["K", "4i", 0.4194, 0, 0.6387], ["Sn", "4i", 0.1317, 0, 0.1996], ["S", "4g", 0, 0.2576, 0], ["S", "4i", 0.1297, 0, 0.4304], ["S", "4i", 0.3195, 0, 0.2526]], "relaxed_in": "r²SCAN+rVV10", "starting_structure": "a calculated one, made by putting other elements into a structure from the Materials Project or the Crystallography Open Database and relaxing it with the learned potential PET-OMat"}, "ground_state": {"method": "r²SCAN+rVV10", "program": "our DFT code", "energy_above_hull_meV_per_atom": 0, "magnetic_order": "none"}, "run_times": {"this_property": ["Our DFT code, r²SCAN+rVV10 single point with Bader charges (12 atoms, 108 k-points): 16 s on 16 vCPUs (Intel Xeon)."]}}